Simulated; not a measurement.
{"molecule": "FeF(CO)3", "what": "How tricarbonylfluoroiron ionises, takes up an electron and breaks into ions, in the gas", "formula": "C3FFeO3", "ligands": {"CO": "carbonyl"}, "about": "Each species is calculated as one molecule in vacuum, in its lowest form found. Molecules are chosen to fill series, and some have never been made.", "series": ["The ions of MF(CO)3, in the gas", "The ions of Fe(CO)3X, in the gas", "The ions of FeFₙ(CO)3, in the gas", "The ions of FeF(CO)ₙ, in the gas", "Ions by the loss of F from MF(CO)3, in the gas", "Ions by the loss of X from Fe(CO)3X, in the gas", "Ions by the loss of F from FeF(CO)ₙ, in the gas", "Ions by the loss of CO from MF(CO)3, in the gas", "Ions by the loss of CO from Fe(CO)3X, in the gas", "Ions by the loss of CO from FeFₙ(CO)3, in the gas", "Ions by the loss of CO from FeF(CO)ₙ, in the gas"], "method": {"program": "PySCF 2.15.1, with density fitting. Our own code converges most of its orbitals, by direct minimisation, moves the atoms, and does some of its sums in a faster order.", "structures": "Relaxed in ωB97X-D3(BJ) and def2-TZVP (def2-SVP on C and H past 12 atoms), with core potentials beyond Kr, and with diffuse s and p functions for an anion. Differences of its forces gave the harmonic vibrations. Hirshfeld's charges and spins rest on spherical, spin-restricted Hartree–Fock atoms in their ground configurations, with fractional fillings.", "search": "A neutral's shapes, conformers and spins were searched with the learned potential OrbMol-v2, and then with DFT. Each ion was relaxed in its likely spins, first in def2-SVP, from the neutral's structure, from forms that the potential proposed and, with up to 8 atoms, from stretched and bent ones. It's the lowest form that any start reached, even if its bonds changed. Other isomers weren't searched for, and may lie lower.", "energies": "Differences of single points on those structures, with all electrons and scalar relativity (X2C), in x2c-TZVPPall with diffuse s, p and d functions (on H, x2c-TZVPall with a diffuse s). Each electronic state is the lowest found in ωB97X-D3(BJ), and the other methods start from it. Open shells are unrestricted, and so is a singlet where that was found to lower it. The main method is ωB97M-V, whose VV10 term is added after convergence, and B2GP-PLYP is a double hybrid. Each species has the spin that is lowest in ωB97M-V, unless all three other functionals put another lower. PBE0, and r²SCAN more so, tend to spread a hole or an extra electron too widely, which makes such ions too stable. An anion counts only if it holds its electron, in ωB97M-V and at its own structure, since the energy of one that doesn't depends on the basis.", "CCSD(T)": "On BHandHLYP's determinant of the same state, in x2c-QZVPPall with diffuse s to f functions (on H, x2c-TZVPPall with diffuse s and p). The empty orbitals are cut to the natural ones with fillings over about 10⁻⁴, and MP2 adds the rest. The valence is correlated, with the outer core of groups 1 to 12 and the filled d shell of groups 13 and 14. It isn't extrapolated to a complete basis.", "shared_terms": "Every method's value includes the same spin–orbit shift, from two-component X2C with Boettger's screening, in a split-valence basis, with 30% exact and 70% non-collinear Slater exchange, whose spin part is scaled where a transition metal's spin would otherwise change. In tests that scaling itself lowered a state by up to 0.14 eV (2% of an ionisation energy), and which states had it isn't recorded. The shift can also miss much of a degenerate level's lowering, which matters most in small radicals of heavy metals. Adiabatic values and thresholds are for 0 K, with the same unscaled zero-point energies. Vertical ones have none. An affinity is positive where the anion lies below the neutral.", "neutrals_whose_search_was_refined_in_PBE0-D3(BJ)_in_dft": ["Fe(CO)3", "CO"]}, "checks_against_measurements": ["On 24 measured vertical ionisation energies of transition metals' compounds (d⁰ and d¹⁰ halides and oxides, metallocenes and two carbonyls), ωB97M-V is off by a mean of 0.22 eV (2.3%), which passes the limit of 5% that was set beforehand, as do its trends. It had no case like this one, so this counts as unchecked.", "On 23 measured adiabatic ionisation energies of transition metals' compounds (small oxides, carbonyls, Cp compounds and three monofluorides), ωB97M-V is off by a mean of 0.22 eV (2.9%), which passes the limit of 5% that was set beforehand, as do its trends. It had no case like this one, so this counts as unchecked.", "On 36 measured adiabatic electron affinities of transition metals' compounds (mostly oxides and carbonyls, with only two halides), ωB97M-V is off by a mean of 0.20 eV (9.8%), which passes the limit of 12% that was set beforehand, as do its trends. It had no case like this one, so this counts as unchecked.", "On 14 measured vertical detachment energies (two thirds of them of metal halides' closed-shell anions), ωB97M-V is off by a mean of 0.13 eV (2.7%), but that is too few to judge. It gave no value for 1 more. Its mean signed error is -2.0%, and its largest is 0.22 eV. Its differences between related molecules are 17% off, and 5 of the 5 that are clearly not zero have the right sign. The other methods' mean errors are PBE0-D3(BJ) 11.1% on 14, r²SCAN-D4 15.0% on 14, B2GP-PLYP-D3(BJ) 5.4% on 14, CCSD(T) 1.2% on 14.", "On 16 measured thresholds of dissociative ionisation (of halomethanes, three hydrides and three carbonyls), ωB97M-V is off by a mean of 0.25 eV (2.1%), which passes the limit of 3% that was set beforehand, as do its trends. It had no case like this one, so this counts as unchecked.", "Vertical affinities and the other thresholds have no check of their own."], "check_of_the_search": "120 of these molecules, of up to 25 atoms, were drawn at random and calculated again from other starts, with twice the search. Of 63 main-group ones, 59 kept their ionisation energies and adiabatic affinity within 0.05 eV (about 0.5% of an ionisation energy), and in 1 a value changed by over 0.2 eV or only one search found the ion. Of 57 with a transition metal, 54 kept their ionisation energies and adiabatic affinity within 0.05 eV (about 0.5% of an ionisation energy), and in none a value changed by over 0.2 eV or only one search found the ion.", "check_in_a_second_code": "Psi4 1.11 repeated ωB97M-V's single points for 56 small molecules drawn at random, from its own first guess and with no search for the electronic state. Of 99 adiabatic ionisation energies and affinities, 88 agree within 0.02 eV (about 0.2% of an ionisation energy, or 1% of an affinity), and 9 differ by over 0.1 eV. In 8 of those Psi4's total energies are the higher, as they would be if it stopped in a higher state. The median difference is 0.3 meV. ", "doubts": ["Some of these results are doubtful; see the notes after them."], "ionisation": {"vertical_ionisation_energy": {"eV": {"ωB97M-V": 8.05, "PBE0-D3(BJ)": 8.22, "r²SCAN-D4": 8.57, "B2GP-PLYP-D3(BJ)": 8.17, "CCSD(T)": 8.03}, "agreement": "They agree on its sign, and span 0.54 eV (7% of ωB97M-V's).", "of_which_eV": {"spin–orbit": 0.0}}, "adiabatic_ionisation_energy": {"eV": {"ωB97M-V": 7.37, "PBE0-D3(BJ)": 7.68, "r²SCAN-D4": 8.31, "B2GP-PLYP-D3(BJ)": 7.56, "CCSD(T)": 7.51}, "agreement": "They agree on its sign, and span 0.94 eV (13% of ωB97M-V's).", "of_which_eV": {"zero-point": -0.01, "spin–orbit": 0.0}}, "the_ion's_relaxation_from_the_neutral's_structure_in_ωB97M-V_eV": -0.66, "the_orbital_that_is_emptied_in_ωB97M-V": {"percent_on": {"Fe 3d": 75, "C 2p": 12, "O 2p": 9}, "rms_radius_Å": 1.4, "without_that_electron_it_is_a": "quintet"}}, "attachment": {"vertical_electron_affinity": {"eV": {"ωB97M-V": 1.52, "PBE0-D3(BJ)": 1.8, "r²SCAN-D4": 2.14, "B2GP-PLYP-D3(BJ)": 1.36, "CCSD(T)": 1.71}, "agreement": "They agree on its sign, and span 0.78 eV (51% of ωB97M-V's).", "of_which_eV": {"spin–orbit": 0.0}}, "adiabatic_electron_affinity": {"eV": {"ωB97M-V": 2.06, "PBE0-D3(BJ)": 2.42, "r²SCAN-D4": 2.94, "B2GP-PLYP-D3(BJ)": 2.06, "CCSD(T)": 2.54}, "agreement": "They agree on its sign, and span 0.88 eV (43% of ωB97M-V's).", "of_which_eV": {"zero-point": -0.02, "spin–orbit": 0.0}}, "anion's_vertical_detachment_energy": {"eV": {"ωB97M-V": 2.76, "PBE0-D3(BJ)": 3.09, "r²SCAN-D4": 3.16, "B2GP-PLYP-D3(BJ)": 2.29, "CCSD(T)": 2.86}, "agreement": "They agree on its sign, and span 0.87 eV (32% of ωB97M-V's).", "of_which_eV": {"spin–orbit": -0.02}}, "the_ion's_relaxation_from_the_neutral's_structure_in_ωB97M-V_eV": -0.57, "the_extra_electron's_orbital_in_the_relaxed_anion_in_ωB97M-V": {"percent_on": {"Fe 3d": 70, "C 2s": 10, "C 2p": 8, "F 2p": 5}, "rms_radius_Å": 1.2, "without_that_electron_it_is_a": "doublet"}}, "breaking": {"a_threshold_is": "The least energy that an electron has to bring, for two parts at rest in their lowest forms. An ion can appear later than that, since no barrier or rate of breaking is calculated, and attachment happens only at the molecule's resonances, which aren't calculated either. A negative threshold means that the step gives out energy. To break a bond into neutrals or an ion pair, an electron usually has to excite the molecule first, which can take several eV more than the energy given. Only the breaks that are listed were calculated, and another, such as one within a ligand or the loss of H2 or HX, may need less.", "breaks": [{"parts": [{"species": "Fe(CO)3", "name": "tricarbonyliron", "spins": {"Fe(CO)3": "triplet", "Fe(CO)3⁺": "quartet", "Fe(CO)3⁻": "doublet"}, "in_ωB97M-V_eV": {"adiabatic ionisation energy": 6.62, "adiabatic electron affinity": 1.36}}, {"species": "F", "name": "fluorine atom", "spins": {"F": "doublet", "F⁺": "triplet", "F⁻": "singlet"}, "in_ωB97M-V_eV": {"adiabatic ionisation energy": 17.43, "adiabatic electron affinity": 3.34}}], "thresholds": [{"bond dissociation energy at 0 K": "FeF(CO)3 → Fe(CO)3 + F", "eV": {"ωB97M-V": 4.68, "PBE0-D3(BJ)": 4.34, "r²SCAN-D4": 4.19, "B2GP-PLYP-D3(BJ)": 3.9, "CCSD(T)": 4.46}, "agreement": "They agree on its sign, and span 0.78 eV (17% of ωB97M-V's).", "of_which_eV": {"zero-point": -0.02, "spin–orbit": 0.0}}, {"dissociative ionisation": "e⁻ + FeF(CO)3 → Fe(CO)3⁺ + F + 2 e⁻", "eV": {"ωB97M-V": 11.3, "PBE0-D3(BJ)": 11.39, "r²SCAN-D4": 12.02, "B2GP-PLYP-D3(BJ)": 11.21, "CCSD(T)": 11.62}, "agreement": "They agree on its sign, and span 0.81 eV (7% of ωB97M-V's).", "of_which_eV": {"zero-point": -0.05, "spin–orbit": 0.0}, "dissociation_energy_of_FeF(CO)3⁺_into_these_in_ωB97M-V_eV": 3.93}, {"dissociative ionisation": "e⁻ + FeF(CO)3 → Fe(CO)3 + F⁺ + 2 e⁻", "eV": {"ωB97M-V": 22.11, "PBE0-D3(BJ)": 21.77, "r²SCAN-D4": 21.71, "B2GP-PLYP-D3(BJ)": 21.27, "CCSD(T)": 21.78}, "agreement": "They agree on its sign, and span 0.84 eV (4% of ωB97M-V's).", "of_which_eV": {"zero-point": -0.02, "spin–orbit": 0.0}, "dissociation_energy_of_FeF(CO)3⁺_into_these_in_ωB97M-V_eV": 14.73}, {"dissociative attachment": "e⁻ + FeF(CO)3 → Fe(CO)3⁻ + F", "eV": {"ωB97M-V": 3.32, "PBE0-D3(BJ)": 2.76, "r²SCAN-D4": 2.27, "B2GP-PLYP-D3(BJ)": 2.42, "CCSD(T)": 2.71}, "agreement": "They agree on its sign, and span 1.05 eV (32% of ωB97M-V's).", "of_which_eV": {"zero-point": -0.02, "spin–orbit": 0.0}, "dissociation_energy_of_FeF(CO)3⁻_into_these_in_ωB97M-V_eV": 5.38}, {"dissociative attachment": "e⁻ + FeF(CO)3 → Fe(CO)3 + F⁻", "eV": {"ωB97M-V": 1.34, "PBE0-D3(BJ)": 1.12, "r²SCAN-D4": 0.9, "B2GP-PLYP-D3(BJ)": 0.55, "CCSD(T)": 1.12}, "agreement": "They agree on its sign, and span 0.79 eV (59% of ωB97M-V's).", "of_which_eV": {"zero-point": -0.02, "spin–orbit": 0.0}, "dissociation_energy_of_FeF(CO)3⁻_into_these_in_ωB97M-V_eV": 3.4}, {"ion pair": "e⁻ + FeF(CO)3 → Fe(CO)3⁺ + F⁻ + e⁻", "eV": {"ωB97M-V": 7.97, "PBE0-D3(BJ)": 8.17, "r²SCAN-D4": 8.74, "B2GP-PLYP-D3(BJ)": 7.86, "CCSD(T)": 8.28}, "agreement": "They agree on its sign, and span 0.88 eV (11% of ωB97M-V's).", "of_which_eV": {"zero-point": -0.05, "spin–orbit": 0.0}}]}, {"parts": [{"species": "FeF(CO)2", "name": "dicarbonylfluoroiron", "spins": {"FeF(CO)2": "quartet", "FeF(CO)2⁺": "quintet", "FeF(CO)2⁻": "triplet"}, "in_ωB97M-V_eV": {"adiabatic ionisation energy": 7.47, "adiabatic electron affinity": 1.64}}, {"species": "CO", "name": "carbon monoxide", "spins": {"CO": "singlet", "CO⁺": "doublet"}, "in_ωB97M-V_eV": {"adiabatic ionisation energy": 14.21}, "notes": ["No form of CO⁻ was found that holds its electron and lies less than 1 eV above CO, in ωB97X-D3(BJ) and without zero-point energy."]}], "thresholds": [{"bond dissociation energy at 0 K": "FeF(CO)3 → FeF(CO)2 + CO", "eV": {"ωB97M-V": 0.71, "PBE0-D3(BJ)": 0.84, "r²SCAN-D4": 1.11, "B2GP-PLYP-D3(BJ)": 1.06, "CCSD(T)": 0.93}, "agreement": "They agree on its sign, and span 0.40 eV (56% of ωB97M-V's).", "of_which_eV": {"zero-point": -0.08, "spin–orbit": 0.0}}, {"dissociative ionisation": "e⁻ + FeF(CO)3 → FeF(CO)2⁺ + CO + 2 e⁻", "eV": {"ωB97M-V": 8.18, "PBE0-D3(BJ)": 8.56, "r²SCAN-D4": 9.29, "B2GP-PLYP-D3(BJ)": 8.41, "CCSD(T)": 8.39}, "agreement": "They agree on its sign, and span 1.11 eV (14% of ωB97M-V's).", "of_which_eV": {"zero-point": -0.07, "spin–orbit": 0.0}, "dissociation_energy_of_FeF(CO)3⁺_into_these_in_ωB97M-V_eV": 0.8}, {"dissociative ionisation": "e⁻ + FeF(CO)3 → FeF(CO)2 + CO⁺ + 2 e⁻", "eV": {"ωB97M-V": 14.93, "PBE0-D3(BJ)": 14.81, "r²SCAN-D4": 14.94, "B2GP-PLYP-D3(BJ)": 15.09, "CCSD(T)": 14.93}, "agreement": "They agree on its sign, and span 0.28 eV (2% of ωB97M-V's).", "of_which_eV": {"zero-point": -0.07, "spin–orbit": 0.0}, "dissociation_energy_of_FeF(CO)3⁺_into_these_in_ωB97M-V_eV": 7.55}, {"dissociative attachment": "e⁻ + FeF(CO)3 → FeF(CO)2⁻ + CO", "eV": {"ωB97M-V": -0.93, "PBE0-D3(BJ)": -1.03, "r²SCAN-D4": -1.2, "B2GP-PLYP-D3(BJ)": -0.69, "CCSD(T)": -1.1}, "agreement": "They agree on its sign, and span 0.51 eV (55% of ωB97M-V's).", "of_which_eV": {"zero-point": -0.07, "spin–orbit": 0.0}, "dissociation_energy_of_FeF(CO)3⁻_into_these_in_ωB97M-V_eV": 1.13}, {"ion pair": "e⁻ + FeF(CO)3 → FeF(CO)2⁻ + CO⁺ + e⁻", "eV": {"ωB97M-V": 13.28, "PBE0-D3(BJ)": 12.95, "r²SCAN-D4": 12.63, "B2GP-PLYP-D3(BJ)": 13.33, "CCSD(T)": 12.9}, "agreement": "They agree on its sign, and span 0.70 eV (5% of ωB97M-V's).", "of_which_eV": {"zero-point": -0.07, "spin–orbit": 0.0}}]}], "notes": ["In ωB97M-V the lowest dissociative ionisation here is e⁻ + FeF(CO)3 → FeF(CO)2⁺ + CO + 2 e⁻, at 8.18 eV. It's the lowest in the other methods too.", "In ωB97M-V the lowest dissociative attachment here is e⁻ + FeF(CO)3 → FeF(CO)2⁻ + CO, at -0.93 eV. It's the lowest in the other methods too."]}, "structures": [{"species": "FeF(CO)3", "spin": "quartet", "⟨S²⟩_in_ωB97M-V": 3.84, "spins_relaxed": ["doublet", "quartet"], "electronic_energies_of_other_low_spins_over_this_one_eV": {"doublet": {"ωB97M-V": 0.16, "PBE0-D3(BJ)": 0.14, "r²SCAN-D4": -0.13, "B2GP-PLYP-D3(BJ)": 0.43}}, "starts_relaxed": {"by the learned potential": 34, "by DFT": 11}, "in_ωB97X-D3(BJ)": {"parts": [{"part": "Fe", "count": 1, "Hirshfeld_charge_e": 0.15, "Hirshfeld_spin": 2.76}, {"part": "F", "count": 1, "distances_Å": {"Fe–F": 1.811}, "Hirshfeld_charge_e": -0.35, "Hirshfeld_spin": 0.16}, {"part": "CO", "count": 3, "distances_Å": {"Fe–C": 1.958}, "Hirshfeld_charge_e": 0.07, "Hirshfeld_spin": 0.03}], "angles_degrees": {"C–Fe–C": [109], "C–Fe–F": [109, 110]}, "zero_point_energy_eV": 0.658, "harmonic_wavenumbers_cm⁻¹": "55 60 66 85 91 279 295 295 317 345 347 380 416 418 607 2164 2164 2236", "atoms_Å": "Fe 0.000 0.000 0.000; F -0.896 -1.569 -0.120; C -1.257 1.494 -0.156; O -2.041 2.300 -0.258; C 0.914 0.094 1.729; O 1.408 0.070 2.744; C 1.318 0.127 -1.443; O 2.051 0.132 -2.303"}}, {"species": "FeF(CO)3⁺", "spin": "quintet", "⟨S²⟩_in_ωB97M-V": 6.02, "spins_relaxed": ["singlet", "triplet", "quintet"], "starts_relaxed": {"by the learned potential": 28, "by DFT": 10}, "in_ωB97X-D3(BJ)": {"parts": [{"part": "Fe", "count": 1, "Hirshfeld_charge_e": 0.48, "Hirshfeld_spin": 3.57}, {"part": "F", "count": 1, "distances_Å": {"Fe–F": 1.743}, "Hirshfeld_charge_e": -0.25, "Hirshfeld_spin": 0.26}, {"part": "CO", "count": 2, "distances_Å": {"Fe–C": 2.17}, "Hirshfeld_charge_e": 0.27, "Hirshfeld_spin": 0.06}, {"part": "CO", "count": 1, "distances_Å": {"Fe–C": 2.184}, "Hirshfeld_charge_e": 0.24, "Hirshfeld_spin": 0.05}], "angles_degrees": {"C–Fe–C": [100, 125], "C–Fe–F": [101, 112, 113]}, "zero_point_energy_eV": 0.646, "harmonic_wavenumbers_cm⁻¹": "36 52 54 74 94 221 231 235 254 264 266 276 306 314 722 2333 2337 2347", "atoms_Å": "Fe 0.000 0.000 0.000; F -0.916 0.832 -1.227; C 2.138 0.117 -0.353; O 3.211 0.230 -0.631; C -0.374 -2.077 -0.562; O -0.628 -3.100 -0.927; C -0.949 0.030 1.952; O -1.520 0.088 2.907"}}, {"species": "FeF(CO)3⁻", "spin": "triplet", "⟨S²⟩_in_ωB97M-V": 2.19, "spins_relaxed": ["singlet", "triplet", "quintet"], "starts_relaxed": {"by the learned potential": 44, "by DFT": 18}, "in_ωB97X-D3(BJ)": {"parts": [{"part": "Fe", "count": 1, "Hirshfeld_charge_e": -0.03, "Hirshfeld_spin": 2.09}, {"part": "F", "count": 1, "distances_Å": {"Fe–F": 1.875}, "Hirshfeld_charge_e": -0.42, "Hirshfeld_spin": 0.11}, {"part": "CO", "count": 3, "distances_Å": {"Fe–C": 1.827}, "Hirshfeld_charge_e": -0.18, "Hirshfeld_spin": -0.07}], "angles_degrees": {"C–Fe–C": [97], "C–Fe–F": [120]}, "zero_point_energy_eV": 0.679, "harmonic_wavenumbers_cm⁻¹": "62 66 79 99 103 314 372 373 392 469 470 512 544 544 571 1959 1959 2073", "atoms_Å": "Fe 0.000 0.000 0.000; F -0.878 -1.638 -0.247; C -0.944 1.563 -0.043; O -1.496 2.578 -0.061; C 0.909 0.335 1.549; O 1.498 0.596 2.508; C 1.328 0.509 -1.146; O 2.174 0.875 -1.843"}}], "notes_on_the_results": {"doubts": ["ωB97M-V is 0.61 eV from CCSD(T) for e⁻ + FeF(CO)3 → Fe(CO)3⁻ + F (and over 0.35 eV for the adiabatic electron affinity and 1 more threshold), so the main value is unsure.", "CCSD(T) is unsure, since its triples move it by 0.86 eV for e⁻ + FeF(CO)3 → Fe(CO)3⁻ + F (and over 0.6 eV for the adiabatic ionisation energy and 2 more thresholds).", "The methods disagree on the spin of FeF(CO)3: the doublet is lower in r²SCAN-D4, by up to 0.13 eV. The relaxed FeF(CO)3 is taken as the quartet in every method.", "In the reference determinant of B2GP-PLYP-D3(BJ), FeF(CO)3 is a mixture of spins (⟨S²⟩ is 4.19, against 3.75 for a pure quartet), which makes B2GP-PLYP-D3(BJ) less sure.", "In ωB97M-V, FeF(CO)3⁻ is a mixture of spins (⟨S²⟩ is 2.19, against 2.00 for a pure triplet), and no energy is corrected for that.", "In the reference determinant of CCSD(T), Fe(CO)3 is a mixture of spins (⟨S²⟩ is 2.20, against 2.00 for a pure triplet), which makes CCSD(T) and B2GP-PLYP-D3(BJ) less sure.", "The methods disagree on the spin of Fe(CO)3⁻: the quartet is lower in B2GP-PLYP-D3(BJ), by up to 0.21 eV. The relaxed Fe(CO)3⁻ is taken as the doublet in every method.", "In the reference determinant of CCSD(T), Fe(CO)3⁻ is a mixture of spins (⟨S²⟩ is 1.29, against 0.75 for a pure doublet), which makes CCSD(T) and B2GP-PLYP-D3(BJ) less sure.", "The methods disagree on the spin of FeF(CO)2: the doublet is lower in r²SCAN-D4 and B2GP-PLYP-D3(BJ), by up to 0.37 eV. The relaxed FeF(CO)2 is taken as the quartet in every method.", "In the reference determinant of CCSD(T), FeF(CO)2 is a mixture of spins (⟨S²⟩ is 4.07, against 3.75 for a pure quartet), which makes CCSD(T) and B2GP-PLYP-D3(BJ) less sure.", "In ωB97M-V, FeF(CO)2⁻ is a mixture of spins (⟨S²⟩ is 2.55, against 2.00 for a pure triplet), and no energy is corrected for that.", "In ωB97M-V, FeF(CO)3⁻ at the neutral's structure is a mixture of spins (⟨S²⟩ is 2.42, against 2.00 for a pure triplet), and no energy is corrected for that.", "In the reference determinant of B2GP-PLYP-D3(BJ), FeF(CO)3 at the anion's structure is a mixture of spins (⟨S²⟩ is 1.24, against 0.75 for a pure doublet), which makes B2GP-PLYP-D3(BJ) less sure."]}, "run_times": ["search over shapes, conformers and spins, with the learned potential OrbMol-v2, 2 runs (6 to 8 atoms): 19 to 28 s each on 4 vCPUs (AMD EPYC).", "ωB97X-D3(BJ) relaxations of a neutral species, with its vibrations, and its single points in four functionals and with spin–orbit coupling, and its ions at that structure, its Hartree–Fock orbitals and its dipole in small fields, in PySCF, 2 runs (7 to 8 atoms): 1,096 to 1,854 s each on 8 vCPUs (AMD EPYC).", "CCSD(T) in a quadruple-zeta basis, in PySCF, 6 runs (8 atoms): 3,457 to 10,407 s each on 32 vCPUs (AMD EPYC, Intel Xeon).", "search over the ions' shapes, conformers and spins, with the learned potential OrbMol-v2, 3 runs (6 to 8 atoms): 37 to 44 s each on 4 vCPUs (AMD EPYC).", "ωB97X-D3(BJ) relaxations of a cation, with its vibrations, and its single points in four functionals and with spin–orbit coupling, in PySCF, 2 runs (7 to 8 atoms): 1,305 to 1,452 s each on 8 vCPUs (AMD EPYC).", "ωB97X-D3(BJ) relaxations of an anion, with its vibrations, and its single points in four functionals and with spin–orbit coupling, in PySCF, 2 runs (7 to 8 atoms): 2,544 to 3,032 s each on 8 vCPUs (AMD EPYC).", "CCSD(T) in a quadruple-zeta basis, in PySCF, 12 runs (6 to 7 atoms): 1,206 to 4,095 s each on 16 vCPUs (AMD EPYC, Intel Xeon).", "ωB97X-D3(BJ) relaxations of a neutral species, with its vibrations, and its single points in four functionals and with spin–orbit coupling, and its ions at that structure, its Hartree–Fock orbitals and its dipole in small fields, in PySCF, 3 runs (1 to 6 atoms): 14 to 1,704 s each on 4 vCPUs (AMD EPYC).", "CCSD(T) in a quadruple-zeta basis, in PySCF, 5 runs (1 to 2 atoms): 7 to 11 s each on 4 vCPUs (AMD EPYC).", "ωB97X-D3(BJ) relaxations of a cation, with its vibrations, and its single points in four functionals and with spin–orbit coupling, in PySCF, 3 runs (1 to 6 atoms): 10 to 1,126 s each on 4 vCPUs (AMD EPYC).", "ωB97X-D3(BJ) relaxations of an anion, with its vibrations, and its single points in four functionals and with spin–orbit coupling, in PySCF, 2 runs (1 to 6 atoms): 13 to 2,799 s each on 4 vCPUs (AMD EPYC).", "ωB97X-D3(BJ) relaxations of an anion, in PySCF (2 atoms): 14 s on 4 vCPUs (AMD EPYC)."]}